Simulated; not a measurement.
{"formula": "Pb4VSb3O13", "space_group": "Cm", "property": "relaxed structure and formation energy", "method": {"name": "r²SCAN+U (U = 1 eV on V)", "program": "dft", "known_error": "On oxides and halides with a U in our tests, it missed measured formation enthalpies by 0.03 eV per atom and volumes by 1% on average. Its competing phases and elements may have used any of our builds. Put on one zero, their energies agreed within 0.13 meV per atom in nine of ten, but about one magnetic run in fifty ended in another state."}, "notes": ["A learned potential took the relaxation's first steps, and DFT finished it. No distortion of lower symmetry was looked for, except any that an order of spins or orbitals brings, so the crystal may be unstable against one.", "The values with spin–orbit coupling rest on a further run, with no atom moved and the spins started along c. All the others leave it out. In our tests on four compounds of Pb, formation energies lay 0.12 eV per atom below measured enthalpies on average without the coupling, and 0.03 below with it.", "The hull is built from a list of measured and predicted phases of these elements, in the same method. Most of those were relaxed by a learned potential and then loosely by DFT, which in a few left the potential's cell as it was.", "The energies of the metals with a U, and of O₂, F₂ and Cl₂, each have a shift that is fitted to measured formation enthalpies.", "A label such as Pb1 counts that element's sites, in the structure's order.", "The formation energy is relative to fcc Pb, V's fitted energy, rhombohedral Sb and O₂'s fitted energy.", "Our list of phases has no other structure of this formula, so none was compared.", "Its gap is called direct or indirect in the zone of the magnetic cell, which is twice as large as the crystal's primitive cell and folds its bands.", "In our tests on oxides, the gap in r²SCAN with a U missed measured ones by 0.5 eV on average, and was about as often too wide as too narrow.", "r²SCAN+U can choose the wrong magnetic order, or give one to a crystal that really has none.", "With a U, an order of the d orbitals can distort a crystal far more than it really does."], "caution": "Some of these results are doubtful; see the notes after them.", "values": {"formation_energy_eV_per_atom": -1.726, "energy_above_hull_meV_per_atom": 0, "band_gap_eV": 0.07, "gap_is_direct": true, "least_direct_gap_eV": 0.07, "density_g_per_cm3": 8.31, "volume_Å3_per_atom": 13.82, "magnetic_order": "antiferromagnetic", "kind_of_order_is_decided_in_this_method": false, "net_moment_μB_per_formula_unit": 0.0, "formation_energy_with_spin_orbit_eV_per_atom": -1.661, "band_gap_with_spin_orbit_eV": 0.0, "dimensions_of_bonding": 3, "is_polar": true, "nearest_neighbours_Å": {"Sb–O": 1.94, "V–O": 2.01, "Pb–O": 2.27}, "neighbours": {"Pb1, Pb2 and Pb3": "7 O (1 at 2.27 to 2.32 and 6 at 2.61 to 2.67 Å)", "V": "6 O at 2.01 to 2.09 Å [VO₆ octahedron, angles 86 to 94°]", "Sb1 and Sb2": "6 O at 1.94 to 2.02 Å [SbO₆ octahedron, angles 86 to 94°]", "O1, O4, O6 and O9": "2 Sb at 1.99 to 2.02 Å (136 to 137° apart) and 2 Pb at 2.63 to 2.66 Å", "O2, O3, O7 and O8": "1 Sb at 1.94 to 1.97 Å, 1 V at 2.01 to 2.09 Å (Sb–O–V 135 to 136°) and 2 Pb at 2.61 to 2.67 Å", "O5": "4 Pb (1 at 2.27, 1 at 2.31 and 2 at 2.32 Å)"}, "shortest_distances_of_other_pairs_Å": {"Pb–Pb": 3.63, "V–Sb": 3.68, "Pb–Sb": 3.69, "Sb–Sb": 3.71, "Pb–V": 3.72}, "lowest_mixture_of_other_formulas": [{"formula": "Pb4V2O9", "space_group": "Pnma", "share_of_atoms": 0.357, "formation_energy_eV_per_atom": -1.933, "structure_is_from": "the Materials Project"}, {"formula": "Pb14Sb10O39", "space_group": "Amm2", "share_of_atoms": 0.333, "formation_energy_eV_per_atom": -1.575, "structure_is_by_analogy": true}, {"formula": "PbSb2O6", "space_group": "P-31m", "share_of_atoms": 0.191, "formation_energy_eV_per_atom": -1.651, "structure_is_from": "the Materials Project"}, {"formula": "Sb2O3", "space_group": "Fd-3m", "share_of_atoms": 0.119, "formation_energy_eV_per_atom": -1.495, "structure_is_from": "the Materials Project"}], "energy_above_that_mixture_meV_per_atom": -19}, "structure": {"cell": {"a": 12.77, "b": 7.448, "c": 7.435, "beta": 124.81}, "sites": [["Pb", "2a", 0, 0, 0], ["Pb", "2a", 0.0026, 0, 0.4964], ["Pb", "4b", 0.247, 0.2472, 0.4947], ["V", "2a", 0.5005, 0, 0.9972], ["Sb", "2a", 0.5003, 0, 0.4998], ["Sb", "4b", 0.2498, 0.2506, 0.998], ["O", "2a", 0.1779, 0, 0.9251], ["O", "2a", 0.4287, 0, 0.6705], ["O", "2a", 0.5747, 0, 0.3315], ["O", "2a", 0.8197, 0, 0.0695], ["O", "2a", 0.8761, 0, 0.6209], ["O", "4b", 0.1232, 0.3036, 0.6808], ["O", "4b", 0.1278, 0.3051, 0.0699], ["O", "4b", 0.372, 0.1993, 0.9242], ["O", "4b", 0.3761, 0.1983, 0.3186]], "relaxed_in": "r²SCAN+U (U = 1 eV on V)", "before_relaxation": {"source": "a guess, made by putting other elements into another crystal's structure, and relaxing or resizing it with learned potentials", "space_group": "R3m", "cell": {"a": 7.448, "c": 18.048}, "sites": [["Pb", "3a", 0, 0, 0], ["Pb", "9b", 0.164, 0.836, 0.8362], ["V", "3a", 0, 0, 0.5008], ["Sb", "9b", 0.1664, 0.8336, 0.335], ["O", "3a", 0, 0, 0.1262], ["O", "9b", 0.1309, 0.8691, 0.4405], ["O", "9b", 0.132, 0.868, 0.6917], ["O", "9b", 0.2002, 0.7998, 0.2288], ["O", "9b", 0.203, 0.797, 0.9791]]}}, "notes_on_the_results": {"notes": ["The crystal's structure is within 0.1 Å of space group R3m.", "The crystal's relaxation began in space group R3m with 21 atoms in the primitive cell, and didn't keep that symmetry.", "Through their 7 O, Pb1 and Pb3 each share edges with 3 Pb, 2 V and 4 Sb, and corners with 3 Pb. Through its 7 O, Pb2 shares edges with 3 Pb and 6 Sb, and corners with 3 Pb. Through its 6 O, V shares edges with 6 Pb, and corners with 6 Sb. Through its 6 O, each Sb shares edges with 6 Pb, and corners with 2 V and 4 Sb (Sb–O–Sb 136 to 137°).", "The magnetic order is undecided, since the lowest states are too close to rank with confidence.", "Occupations of the d shells' natural orbitals, out of 1 for each spin, with U = 1 eV on V: V, majority 0.98, 0.97, 0.25, 0.22, 0.14 and minority 0.21, 0.19, 0.10, 0.07, 0.06.", "The electrons with a U may settle in several states, and this is the lowest that a search found in this cell. The orbitals with a U have less symmetry than the starting structure, and the atoms were free to follow.", "With spin–orbit coupling any gap is at most 0.01 eV."]}, "run_times": {"relaxation_and_ground_state": ["The learned potential PET-OMat, first guess at the structure, which DFT may not use (21 atoms): 9 s on 4 vCPUs (Intel Xeon).", "r²SCAN+U single point (21 atoms, 3×3×3 k-mesh, spin-polarised): 59 s on 4 vCPUs (Intel Xeon).", "r²SCAN+U search for the lowest filling of the orbitals, 3 runs (spin-polarised, light settings): from 39 s (42 atoms, 4 k-points) to 4.5 min (21 atoms, 2×2×2 k-mesh) on 4 vCPUs (Intel Xeon), summing to 7.5 min.", "r²SCAN+U single point, 5 runs (21 atoms, 3×3×3 k-mesh, spin-polarised): 43 to 58 s each on 4 vCPUs (Intel Xeon), summing to 4.2 min.", "r²SCAN+U single point, 13 runs (light settings): from 13 s (21 atoms, 105 k-points) to 85 s (21 atoms, 120 k-points, spin-polarised) on 16 vCPUs (Intel Xeon), summing to 10 min.", "r²SCAN+U relaxation, 6 runs (spin-polarised): from 85 s (21 atoms, 300 k-points, 2 steps) to 10 min (42 atoms, 192 k-points, 2 steps) on 16 vCPUs (Intel Xeon), summing to 20 min.", "r²SCAN+U single point with band energies, 3 runs (42 atoms, spin-polarised): from 59 s (64 k-points, bands at 12 k-points) to 8.0 min (192 k-points, bands at 149 k-points) on 16 vCPUs (Intel Xeon), summing to 11 min.", "r²SCAN+U+SOC single point with band energies (42 atoms, 64 k-points, bands at 12 k-points): 5.7 min on 16 vCPUs (Intel Xeon).", "Together these used 13 vCPU-hours."]}}